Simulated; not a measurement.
{"material": "amorphous Sb₃₉Ge₂₅Te₃₆", "family": "selector and phase-change alloys", "design": {"base": "Ge", "second": "Sb", "second_percent": 39, "third": "Te", "third_percent": 36, "fourth": null, "fourth_percent": 0}, "nominal_atomic_percent": {"Ge": 25.0, "Sb": 39.0, "Te": 36.0}, "method": "A learned potential (a NEP) cooled 6 melts of about 100 atoms (starting temperature 1200 K) at 0.7 to 2.1 K/ps, under 0.3 GPa, and another, PET-MAD, annealed them. r²SCAN+rVV10 then relaxed each glass's atoms and volume at 0 K. The melts were cooled under a load, which was chosen to bring six trial glasses near their measured densities. So fast a quench leaves more disorder than a real glass has, and the composition may really crystallise or unmix. The cells were relaxed in r²SCAN+rVV10 at one k-point, without spin, first by VASP and then more tightly by our DFT code, which moved a cell's atoms by up to 0.69 Å. The density, the neighbours, the spectrum and HSE06's levels are our DFT code's, of the cells as it left them. The moduli, the formation energy and any dielectric constant are VASP's, of the cells as VASP had left them. A cell counts as relaxed if no force is over 0.15 eV/Å. A learned potential proposes how the ions follow a strain or a field, and directions in which it slides are pinned. That can leave one cell's modulus a fifth too high. The moduli are Voigt's averages, an upper bound. Neighbours are counted within 0.4 Å of the sum of their covalent radii but not across four-membered rings, and their means are over the atoms. The mean bond length averages each kind of bond's median. The formation energy is from the elements' crystals and molecules, whose runs had their own cutoff and k-meshes, with no correction. The electrons' responses are plain r²SCAN's. The spectrum is our DFT code's, of independent electrons on a 2×2×2 mesh, with the empty bands raised by HSE06's shift. Tauc's line is fitted where α is 100,000 to 400,000 per cm. The index is at 1550 nm, from that spectrum alone. The index leaves out the defects' absorption, below the Tauc gap or under 0.25 eV in r²SCAN. A nearly gapless cell's index can be a fifth from the others'. The gap between a cell's HSE06 levels is left out where its gap at Γ in r²SCAN+rVV10 is under 0.25 eV, as such a cell may have a lower state with spin. In plain r²SCAN the mean gap of the cells whose HSE06 gaps are given is 0.37 eV at Γ, but 0.09 eV on the spectrum's mesh, so a gap at Γ can overstate a cell's band gap.", "check_against_measurements": {"summary": "Against measurements on chalcogenide films and glasses, this method's mean error, and its root-mean-square error in a change, were: density 3% low and 4% (32 cases, and 1 with no value); Young's modulus 14% low and 20% (32 cases); index 7% high and 11% (18 cases); dielectric constant κ 4% high and 24% (8 cases, and 2 with no value); Tauc gap 22% low and 29% (27 cases). Over amorphous materials of all sorts, they were 1% high and 2% for 50 bond lengths, and 1% high and 13% for 53 coordination numbers. Between like materials the Tauc gap did no better than predicting no change. There were too few cases to judge dielectric constant κ. No formation energy or thermal conductivity was compared. The check didn't have our DFT code's relaxation, spectra and levels, so the errors with those are untested.", "properties": {"density": {"bar": "met", "least_change_taken_as_resolved": "10%"}, "Young's modulus": {"bar": "missed, with an error in a change of 20%, against a bar of 13% and 44% for predicting no change", "least_change_taken_as_resolved": "22%"}, "refractive index": {"bar": "missed, with an error in a change of 11%, against a bar of 3.5% and 22% for predicting no change", "least_change_taken_as_resolved": "13%"}, "mean bond length": {"bar": "missed, with an error in a change of 2.7% among films, against a bar of 2% and 22% for predicting no change", "least_change_taken_as_resolved": "4%"}, "mean coordination number": {"bar": "missed, with an error in a change of 13% (15% among films), against a bar of 10% and 69% for predicting no change", "least_change_taken_as_resolved": "17%"}}, "failed": {"Tauc gap, between like materials": "an error in a change of 29%, against a bar of 9% and 24% for predicting no change"}}, "density_g_per_cm3": {"mean": 5.785, "standard_error": 0.022, "cells": 6}, "youngs_modulus_gpa": null, "refractive_index": {"mean": 5.234, "standard_error": 0.077, "cells": 6}, "tauc_gap_ev": {"mean": 0.364, "standard_error": 0.027, "cells": 6}, "mean_coordination": {"mean": 2.983, "standard_error": 0.023, "cells": 6}, "mean_bond_length_angstrom": {"mean": 2.762, "standard_error": 0.007, "cells": 6}, "formation_energy_ev_per_atom": {"mean": 0.08, "standard_error": 0.002, "cells": 6}, "reuss_lower_bound_on_youngs_modulus_gpa": null, "neighbours": {"Ge": {"Ge": {"number": 1.133, "median_distance_angstrom": 2.497}, "Sb": {"number": 1.1, "median_distance_angstrom": 2.698}, "Te": {"number": 1.553, "median_distance_angstrom": 2.677}}, "Sb": {"Ge": {"number": 0.705, "median_distance_angstrom": 2.698}, "Sb": {"number": 1.444, "median_distance_angstrom": 2.916}, "Te": {"number": 1.03, "median_distance_angstrom": 2.873}}, "Te": {"Ge": {"number": 1.079, "median_distance_angstrom": 2.677}, "Sb": {"number": 1.116, "median_distance_angstrom": 2.873}}}, "spectrum": {"note": "Near and below the gap it includes the defect states that so fast a quench leaves. There one cell's transition can dominate, and so coarse a mesh can exaggerate it. Points that those lowest transitions dominate are left out.", "photon_energy_ev": [0.9, 1.4, 1.9, 2.4, 2.9, 3.4], "epsilon_2": [12.792, 18.226, 21.26, 21.661, 20.524, 17.755]}, "each_cells_hse06_gap_between_levels_at_gamma_ev": [0.572, 0.652, 0.407, 0.568, 0.511, null], "hse06_shift_of_the_spectrum_ev": 0.218, "each_cells_refractive_index": [5.159, 5.28, 5.379, 4.962, 5.498, 5.126], "notes_on_the_results": {"why_null": "Values of youngs_modulus_gpa and reuss_lower_bound_on_youngs_modulus_gpa that aren't known to be sound are left out.", "remarks": ["1 of the 6 melts showed Bragg peaks at first, and ended amorphous only when cooled again, faster.", "Cell 1 gave no response to a field. As VASP had left it, its gap in r²SCAN is under 0.25 eV on the spectrum's finer mesh, which is too narrow for a finite field, and its response is left out.", "Cell 2 gave no response to a field. The electrons didn't reach self-consistency.", "Cell 3 gave no response to a field. As VASP had left it, its gap in r²SCAN is under 0.25 eV, which is too narrow for a finite field.", "Cell 4 gave no response to a field. As VASP had left it, its gap in r²SCAN is under 0.25 eV, which is too narrow for a finite field.", "HSE06's highest filled and lowest empty levels at Γ may be a defect's.", "HSE06's shift is how much further apart it puts the six levels on each side of the gap, on average, than r²SCAN does.", "Tauc's line is fitted to the cells' mean r²SCAN spectrum of independent electrons, raised by HSE06's shift, where α is 100,000 to 400,000 cm⁻¹.", "The cells that have a spectrum have a mean density of 5.785 g/cm³.", "These cells' mean spectrum absorbs at the index's wavelength (α is about 90,000 cm⁻¹), so that figure is the real part."]}, "run_times": ["melt and quench on a learned NEP in LAMMPS, and an anneal on PET-MAD-S 1.6, 6 runs (97 to 103 atoms): 1,020 to 1,228 s each on 4 vCPUs (AMD EPYC).", "r²SCAN+rVV10 relaxation in our DFT code, 6 runs (97 to 103 atoms): 65 to 149 s each on 8 vCPUs (AMD EPYC).", "r²SCAN optical spectrum and HSE06 levels in our DFT code, 6 runs (97 to 103 atoms): 109 to 373 s each on 16 vCPUs (AMD EPYC, Intel Xeon)."]}